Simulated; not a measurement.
{"formula": "Ta3Ru4Sn", "space_group": "Pmmm", "property": "relaxed structure and formation energy", "method": {"name": "r²SCAN", "program": "dft", "known_error": "On alloys and other crystals with few anions or none in our tests, it missed measured formation enthalpies by 0.05 eV per atom and volumes by 1.5% on average. Its competing phases and elements may have used any of our builds. Put on one zero, their energies agreed within 0.13 meV per atom in nine of ten, but about one magnetic run in fifty ended in another state."}, "notes": ["A learned potential took the relaxation's first steps, and DFT finished it. No distortion of lower symmetry was looked for, except any that an order of spins or orbitals brings, so the crystal may be unstable against one.", "The values with spin–orbit coupling rest on a further run, with no atom moved. All the others leave it out.", "The hull is built from a list of measured and predicted phases of these elements, in the same method. Most of those were relaxed by a learned potential and then loosely by DFT, which in a few left the potential's cell as it was.", "In our tests the cohesive energies of 22 transition metals missed by 0.4 eV per atom on average, and a compound carries its elements' errors in proportion.", "The states at the Fermi level are averaged over about 0.1 eV.", "A label such as Ta1 counts that element's sites, in the structure's order.", "The formation energy is relative to bcc Ta, hcp Ru and grey Sn.", "Our list of phases has no other structure of this formula, so none was compared.", "r²SCAN puts grey tin, the reference for Sn, about 0.1 eV per atom too far below white tin, the metal (against the real difference in Mehl et al., arXiv:2010.07168). So a metal's formation energy can be about 0.1 eV too high for each Sn atom, as our fit to measured intermetallics also finds, with a wide scatter. That changes its energy above the hull only where elemental Sn is a competing phase."], "values": {"formation_energy_eV_per_atom": -0.319, "energy_above_hull_meV_per_atom": 86, "cohesive_energy_eV_per_atom": 6.86, "band_gap_eV": 0.0, "states_at_fermi_level_per_eV_per_atom": 0.76, "unenhanced_sommerfeld_coefficient_mJ_per_K2_per_mol_of_atoms": 1.79, "density_g_per_cm3": 13.94, "volume_Å3_per_atom": 15.87, "magnetic_order": "none", "formation_energy_with_spin_orbit_eV_per_atom": -0.325, "band_gap_with_spin_orbit_eV": 0.0, "states_at_fermi_level_with_spin_orbit_per_eV_per_atom": 0.77, "dimensions_of_bonding": 3, "is_polar": false, "nearest_neighbours_Å": {"Ta–Ru": 2.72, "Ru–Sn": 2.75}, "neighbours": {"Ta1": "8 Ru (4 at 2.72 and 4 at 2.75 Å) and 6 Ta (4 at 3.04 and 2 at 3.38 Å)", "Ta2": "8 Ru (2 at 2.72, 4 at 2.75 and 2 at 2.78 Å), 4 Ta (2 at 3.04 and 2 at 3.38 Å) and 2 Sn at 3.09 Å", "Ru1": "8 Ta (4 at 2.72 and 4 at 2.75 Å) and 4 Ru at 3.04 Å", "Ru2": "4 Sn at 2.75 Å, 4 Ta at 2.78 Å and 4 Ru at 3.09 Å", "Ru3": "6 Ta (2 at 2.72 and 4 at 2.75 Å), 2 Sn at 2.78 Å and 4 Ru (2 at 3.04 and 2 at 3.09 Å)", "Sn": "8 Ru (4 at 2.75 and 4 at 2.78 Å) and 4 Ta at 3.09 Å"}, "shortest_distances_of_other_pairs_Å": {"Sn–Sn": 3.38}, "lowest_mixture_of_other_formulas": [{"formula": "Ta2Ru3Sn2", "space_group": "R3m", "share_of_atoms": 0.438, "formation_energy_eV_per_atom": -0.39, "structure_is_from": "OQMD"}, {"formula": "TaRu", "space_group": "P2/m", "share_of_atoms": 0.312, "formation_energy_eV_per_atom": -0.429, "structure_is_from": "our own calculations"}, {"formula": "Ta3Ru5", "space_group": "Pbam", "share_of_atoms": 0.25, "formation_energy_eV_per_atom": -0.401, "structure_is_by_analogy": true}], "energy_above_that_mixture_meV_per_atom": 86}, "structure": {"cell": {"a": 3.383, "b": 4.328, "c": 8.672}, "sites": [["Ta", "1a", 0, 0, 0], ["Ta", "2r", 0, 0.5, 0.2457], ["Ru", "1f", 0.5, 0.5, 0], ["Ru", "1h", 0.5, 0.5, 0.5], ["Ru", "2s", 0.5, 0, 0.2458], ["Sn", "1c", 0, 0, 0.5]], "relaxed_in": "r²SCAN", "before_relaxation": {"source": "a calculated one from the Alexandria database", "space_group": "Pmmm", "cell": {"a": 3.414, "b": 4.354, "c": 8.718}, "sites": [["Ta", "1a", 0, 0, 0], ["Ta", "2r", 0, 0.5, 0.2445], ["Ru", "1f", 0.5, 0.5, 0], ["Ru", "1h", 0.5, 0.5, 0.5], ["Ru", "2s", 0.5, 0, 0.2458], ["Sn", "1c", 0, 0, 0.5]]}}, "notes_on_the_results": {"notes": ["No lower state came from starting with parallel or opposed spins."]}, "run_times": {"relaxation_and_ground_state": ["The learned potential PET-MAD, first guess at the structure, which DFT may not use (8 atoms): 16 s on 4 vCPUs (AMD EPYC).", "r²SCAN single point, 20 runs (8 atoms): from 11 s (240 k-points, light settings) to 35 s (252 k-points, spin-polarised, light settings) on 4 vCPUs (Intel Xeon), summing to 8.0 min.", "r²SCAN single point, 2 runs (16 atoms, 120 k-points, spin-polarised, light settings): 12 to 27 s each on 16 vCPUs (Intel Xeon).", "r²SCAN relaxation (8 atoms, 288 k-points, 5 steps): 15 s on 16 vCPUs (Intel Xeon).", "r²SCAN single point with band energies (8 atoms, 378 k-points, bands at 300 k-points): 9 s on 16 vCPUs (Intel Xeon).", "r²SCAN single point with density of states (8 atoms, 216 k-points, 1,728-point k-mesh for the density of states): 9 s on 16 vCPUs (Intel Xeon).", "r²SCAN+SOC single point with density of states (8 atoms, 216 k-points, 1,728-point k-mesh for the density of states): 35 s on 16 vCPUs (Intel Xeon).", "Together these used 62 vCPU-minutes."]}}